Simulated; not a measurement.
{"formula": "Rb2CuVS4", "space_group": "Fddd", "property": "relaxed structure and ground state", "method": {"name": "rev-vdW-DF2", "program": "VASP 6.6.1", "in_general": "The crystal is relaxed with density functional theory in VASP, a plane-wave PAW code, using rev-vdW-DF2, a nonlocal van der Waals functional, with spin. DFT starts from a learned potential's guess (PET-MAD or PET-OMat) where that lies near the starting structure, and from the starting structure too where the guess goes far. A few collinear magnetic orders are tried wherever a moment survives, and the relaxation keeps the starting symmetry unless such an order lowers it. All this is at 0 K, for perfectly ordered crystals, without zero-point energy, spin–orbit coupling or a Hubbard U. VASP gives the energies, forces and stresses, and our own optimiser moves the atoms and the cell, with the stress corrected for the finite cutoff."}, "structure": {"origin_choice": 2, "cell": {"a": 5.422, "b": 13.236, "c": 23.216}, "sites": [["Rb", "16g", 0.125, 0.125, 0.4464], ["Cu", "8a", 0.125, 0.125, 0.125], ["V", "8b", 0.125, 0.125, 0.625], ["S", "32h", 0.1062, 0.2795, 0.9289]], "relaxed_in": "rev-vdW-DF2", "starting_structure": "a measured one from the Crystallography Open Database", "before_relaxation": {"space_group": "Fddd", "origin_choice": 2, "cell": {"a": 5.448, "b": 13.31, "c": 23.431}, "sites": [["Rb", "16g", 0.125, 0.125, 0.4469], ["Cu", "8a", 0.125, 0.125, 0.125], ["V", "8b", 0.125, 0.125, 0.625], ["S", "32h", 0.105, 0.2802, 0.9284]]}}, "values": {"volume_Å3_per_atom": 26.03, "density_g_per_cm3": 3.3, "formation_energy_eV_per_atom": -1.096, "band_gap_eV": 1.25, "least_direct_gap_eV": 1.52, "magnetic_order": "none"}, "measured": ["Measured at 293 K: a = 5.448 Å, b = 13.310 Å and c = 23.431 Å (Rumpf et al., European Journal of Solid State and Inorganic Chemistry 34, 1187, 1997; COD 4030899). The relaxed volume is 1.9% smaller. In the measured cell, the relaxed fractional coordinates put every atom within 0.02 Å of its measured place."], "notes_on_the_results": {"notes": ["Relaxed Rb₂CuVS₄: space group Fddd, 16 atoms in the primitive cell, 26.03 Å³ per atom, 3.30 g/cm³", "Neighbours: Rb has 8 S at 3.34 to 3.56 Å. Cu has 4 S at 2.30 Å and 2 V at 2.71 Å [CuS₄ tetrahedron, angles 101 to 114°]. V has 4 S at 2.18 Å and 2 Cu at 2.71 Å [VS₄ tetrahedron]. S has 1 V at 2.18 Å, 1 Cu at 2.30 Å (V–S–Cu 74°) and 4 Rb at 3.34 to 3.56 Å. The shortest Rb–Cu distance is 3.94 Å and Rb–V 3.94 Å.", "Formation energy: −1.096 eV per atom, from bcc Rb (space group Im-3m), fcc Cu (space group Fm-3m), bcc V (space group Im-3m) and orthorhombic S₈ (space group Fddd).", "Magnetism: no moments survive from a start with parallel spins.", "Band gap (rev-vdW-DF2): 1.25 eV, indirect, from a point near k = (0.5, 0, 0.17) to Γ. The least direct gap is 1.52 eV, at a point near k = (0.47, 0, 0). Here k is in the reciprocal axes of the conventional cell."]}, "run_times": {"this_calculation": ["VASP, rev-vdW-DF2 single point, 2 runs (16 atoms): 2.2 min (81 k-points) and 2.5 min (15 k-points, spin-polarised, light settings) on 32 vCPUs (AMD EPYC).", "The learned potential PET-OMat, finite-difference Hessian to precondition DFT's relaxation (16 atoms): 10 s on 4 vCPUs (AMD EPYC).", "VASP, rev-vdW-DF2 relaxation (16 atoms, 15 k-points, 4 steps): 2.2 min on 32 vCPUs (AMD EPYC).", "VASP, rev-vdW-DF2 single point with band energies (16 atoms, 20 k-points, bands at 96 k-points): 8.1 min on 32 vCPUs (AMD EPYC).", "Together these used 8.0 vCPU-hours."]}}